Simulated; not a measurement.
{"formula": "Sr2PdPt3Sn4", "space_group": "P-4m2", "property": "electric field gradients and quadrupole couplings", "method": {"name": "r²SCAN", "program": "our DFT code", "known_error": "These runs use's own PAW data, which differ from the ground state's."}, "notes": ["The gradients are for atoms at rest. Vzz is the tensor's principal value of largest size. A coupling is the size of eQVzz/h, for the isotope's tabulated quadrupole moment Q (Stone, IAEA, INDC(NDS)-0833, 2021). A site's number counts its element's sites in the structure's order.", "Spin–orbit coupling is left out, which can move the gradients at and beside Pt and Sn. In our tests it moved some heavy elements' by next to nothing, and Bi's in Bi₂Se₃ by over half."], "caution": "Some of these results are doubtful; see the notes after them.", "structure": {"cell": {"a": 4.666, "c": 10.645}, "sites": [["Sr", "2g", 0, 0.5, 0.2451], ["Pd", "1a", 0, 0, 0], ["Pt", "1b", 0.5, 0.5, 0], ["Pt", "2g", 0, 0.5, 0.6273], ["Sn", "1c", 0.5, 0.5, 0.5], ["Sn", "1d", 0, 0, 0.5], ["Sn", "2g", 0, 0.5, 0.8774]], "relaxed_in": "r²SCAN", "starting_structure": "a calculated one from the Alexandria database"}, "values": {"sites": {"Sr": {"Vzz_1e21_V_per_m2": 1.27, "asymmetry": 0.55, "isotope": "87Sr", "quadrupole_coupling_size_MHz": 9.33, "highest_NQR_line_MHz": 1.52}, "Pd": {"Vzz_1e21_V_per_m2": 4.69, "asymmetry": 0.0, "isotope": "105Pd", "quadrupole_coupling_size_MHz": 74.8, "highest_NQR_line_MHz": 22.4}, "Pt1": {"Vzz_1e21_V_per_m2": 7.72, "asymmetry": 0.0, "Vzz_axis": "along c"}, "Pt2": {"Vzz_1e21_V_per_m2": -2.94, "asymmetry": 0.19, "Vzz_axis": "along c (towards a neighbouring Sn)"}, "Sn1": {"Vzz_1e21_V_per_m2": -10.3, "asymmetry": 0.0}, "Sn2": {"Vzz_1e21_V_per_m2": -10.5, "asymmetry": 0.0}, "Sn3": {"Vzz_1e21_V_per_m2": 3.02, "asymmetry": 0.38}}}, "ground_state": {"method": "r²SCAN", "program": "our DFT code", "energy_above_hull_meV_per_atom": 0, "magnetic_order": "none"}, "notes_on_the_results": {"notes": ["At Pt2, a coarser mesh of k-points changes the gradient by 6%.", "By Löwdin's projections in our DFT code, Pt1's d orbitals hold 9.12 electrons, and dxy + dx²−y² − (dxz + dyz)/2 − dz² is −0.06, with z along the axis of Vzz; Pt2's d orbitals hold 9.09 electrons, and dxy + dx²−y² − (dxz + dyz)/2 − dz² is −0.07, with z along the axis of Vzz. These counts move charge from anions to cations, so they compare only between sites with like neighbours, and to about 0.03 electron. A positive imbalance makes Vzz more positive, but uneven p orbitals, which aren't counted, often outweigh it.", "The gradient at Pd, Pt1 and Pt2 is what is left of large parts that cancel. In our repeats of gradients over 0.3 × 10²¹ V/m² that passed our other checks, our DFT code's and VASP's sizes differed by over a quarter at 3 of 36 sites of Pd.", "At Sr, Pd, Sn1, Sn2 and Sn3, a coarser mesh of k-points may change the gradient by up to a quarter, or by 0.04 × 10²¹ V/m² where it is small.", "We haven't compared a gradient at Pt1 and Pt2 with measurement, so the known error doesn't cover it."]}, "run_times": {"this_property": ["Our DFT code, r²SCAN single point with electric field gradients (10 atoms, 1,690 k-points): 4.7 min on 4 vCPUs (Intel Xeon).", "Our DFT code, r²SCAN single point with electric field gradients on a coarser k-mesh as a check (10 atoms, 784 k-points): 93 s on 4 vCPUs (Intel Xeon).", "Our DFT code, r²SCAN single point (10 atoms, 384 k-points): 41 s on 4 vCPUs (AMD EPYC).", "Together these used 28 vCPU-minutes."]}}